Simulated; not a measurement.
{"formula": "AuSnPSe3", "space_group": "P-1", "property": "orbital make-up of the electronic states", "method": {"name": "r²SCAN+rVV10, with Löwdin's projections of the states", "program": "our DFT code", "known_error": "In our tests on 61 crystals, our DFT code and VASP agreed within 0.05 eV on a centre and 1 point on a share nine times in ten, but another choice of orbitals often changes a share by 10 to 60% of itself, and typically moves a centre by 0.1 eV, or by 0.3 for an early metal's d and 0.7 for a metal's p."}, "notes": ["Our DFT code projects the states on free atoms' orbitals, made orthogonal by Löwdin's method, and our own script averages over energy, so counts and shares are approximate.", "A shell's centre is the mean energy of the middle 80% of its filled states, over all its element's atoms, and its marks are the means around their 10% and 90% points. Its count includes its share of the bonds, so a formally empty shell has one too.", "The shares of the highest filled and the lowest empty state are means over any states that are degenerate with them. Those within 0.3 eV can differ, since a flatter band nearby can outweigh that state.", "The rest of the states lies in shells that aren't named, such as most elements' outer s, or in no orbital, as between the atoms. Most metals' empty p shells aren't projected on, so their neighbours' counts and shares take in part of that weight.", "These states are calculated without spin–orbit coupling, which would split Au 5d, Se 4p and Sn 5p."], "caution": "The crystal's structure or ground state is in some doubt; see the notes after the results.", "values": {"filled_shells": {"Au 5d": {"electrons_per_atom": 9.6, "centre_eV": -3.94, "lower_mark_eV": -5.4, "upper_mark_eV": -2.2}, "Sn 5s": {"electrons_per_atom": 1.8, "centre_eV": -6.06, "lower_mark_eV": -8.8, "upper_mark_eV": -1.0}, "Sn 5p": {"electrons_per_atom": 1.9, "centre_eV": null, "lower_mark_eV": null, "upper_mark_eV": -1.1}, "P 3p": {"electrons_per_atom": 3.1, "centre_eV": null, "lower_mark_eV": null, "upper_mark_eV": -1.4}, "Se 4p": {"electrons_per_atom": 4.4, "centre_eV": -3.34, "lower_mark_eV": -7.0, "upper_mark_eV": -1.0}}, "shares_within_0.3_eV_of_the_valence_band_top_percent": {"Se 4p": 57, "Au 5d": 19, "Sn 5s": 8, "Sn 5p": 4, "P 3p": 3, "the rest": 8}, "shares_within_0.3_eV_of_the_conduction_band_bottom_percent": {"Se 4p": 36, "Sn 5p": 30, "P 3p": 5, "Au 5d": 5, "Sn 5s": 2, "the rest": 22}, "shares_of_the_highest_filled_state_percent": {"Se 4p": 54, "Au 5d": 18, "Sn 5s": 12, "Sn 5p": 5, "P 3p": 2, "the rest": 9}, "shares_of_the_lowest_empty_state_percent": {"Se 4p": 37, "Sn 5p": 30, "Au 5d": 9, "P 3p": 3, "the rest": 22}}, "structure": {"cell": {"a": 6.771, "b": 6.832, "c": 8.437, "alpha": 69.28, "beta": 89.81, "gamma": 63.37}, "sites": [["Au", "2i", 0.1391, 0.313, 0.4333], ["Sn", "2i", 0.3002, 0.5968, 0.6903], ["P", "2i", 0.1244, 0.8976, 0.1644], ["Se", "2i", 0.2019, 0.0369, 0.7357], ["Se", "2i", 0.2524, 0.5195, 0.1696], ["Se", "2i", 0.3754, 0.8347, 0.3809]], "relaxed_in": "r²SCAN+rVV10", "starting_structure": "a calculated one from the Alexandria database"}, "ground_state": {"method": "r²SCAN+rVV10", "program": "our DFT code", "energy_above_hull_meV_per_atom": 133, "magnetic_order": "none"}, "notes_on_the_results": {"notes": ["Part of Sn 5p lies far down, among the s bands, which pull its lower mark down to −10.9 eV, and can pull its centre too, which comes out at −3.61 eV, so neither is given as a value.", "Part of P 3p lies far down, among the s bands, which pull its lower mark down to −12.5 eV, and can pull its centre too, which comes out at −4.93 eV, so neither is given as a value.", "Energies are from the valence-band top, and states are counted down to −12 eV, or −17 for Sn 5s, Sn 5p, P 3p and Se 4p. A shell may have gaps between its marks, so its centre is a mean and needn't be a level. Weight in a distant band can pull a mark far out, and the centre too.", "The remaining notes are on the crystal's structure and ground state.", "At its size, the gap in r²SCAN+rVV10 is typically 20 to 40% too narrow, by our tests, and can be under half the real one."]}, "run_times": {"this_property": ["Our DFT code, r²SCAN+rVV10 single point with density of states (12 atoms, 100 k-points, 700-point k-mesh for the density of states): 54 s on 16 vCPUs (AMD EPYC)."]}}